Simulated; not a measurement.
{"material": "amorphous Fe₇₅B₁₀P₁₀Co₅", "nominal_atomic_percent": {"B": 10.0, "Co": 5.0, "Fe": 75.0, "P": 10.0}, "how_its_cells_were_made": "The learned potential PET-OMat-S 1.0 cooled 4 melts of about 100 atoms (starting temperature 2400 to 2600 K) at 65 to 73 K/ps, with its pressure corrected to DFT's, to 45% of their starting temperature, and then to 300 K in a few ps. VASP, in r²SCAN at one k-point, with collinear spin from a ferromagnetic start, then relaxed each glass's atoms and volume at 0 K. So fast a quench leaves more disorder than a real glass has, and the composition may really crystallise or unmix.", "cell": "Number 3 of 4. One cell's values scatter about the glass's.", "atoms_in_the_cell": {"B": 9, "Co": 5, "Fe": 73, "P": 10}, "structure": {"method": "A learned potential's quench, relaxed in r²SCAN by VASP.", "cubic_cell_side_angstrom": 10.286, "positions_angstrom": {"B": [[5.85, 8.66, 2.77], [4.27, 7.74, 9.29], [1.62, 2.03, 7.91], [0.4, 1.35, 6.81], [5.8, 7.79, 4.37], [6.61, 5.06, 8.62], [4.18, 8.87, 7.9], [6.05, 4.79, 1.79], [0.74, 5.74, 5.08]], "Co": [[0.41, 7.61, 1.16], [5.07, 6.29, 0.28], [7.94, 0.15, 9.78], [2.07, 1.52, 9.87], [8.85, 9.49, 1.56]], "Fe": [[7.46, 5.76, 0.13], [10.23, 6.21, 3.15], [9.88, 8.22, 7.58], [7.64, 3.16, 9.32], [3.83, 5.12, 2.04], [4.37, 8.37, 1.2], [0.17, 10.21, 10.26], [2.39, 7.74, 7.57], [9.44, 7.27, 5.21], [4.65, 7.6, 6.15], [6.8, 6.05, 5.14], [5.91, 6.62, 2.6], [8.36, 0.87, 3.16], [1.83, 4.79, 3.68], [10.1, 1.32, 4.78], [9.1, 4.89, 5.43], [7.03, 4.06, 6.68], [9.28, 4.27, 0.45], [9.01, 0.14, 7.12], [1.92, 7.53, 4.95], [2.99, 9.34, 9.56], [7.3, 3.1, 1.82], [3.87, 0.53, 1.13], [2.34, 7.07, 2.57], [8.0, 5.18, 2.88], [5.79, 9.92, 4.52], [7.41, 1.06, 5.58], [3.07, 3.45, 7.35], [9.81, 1.85, 8.8], [4.84, 2.83, 1.97], [8.95, 2.6, 6.63], [7.96, 3.13, 4.38], [8.82, 7.93, 9.79], [9.15, 4.44, 8.09], [3.92, 8.69, 3.6], [1.21, 5.11, 1.27], [2.64, 6.82, 10.27], [3.95, 1.15, 3.7], [5.31, 3.23, 8.13], [6.22, 0.22, 1.97], [7.27, 8.34, 5.99], [7.77, 8.1, 3.49], [8.86, 1.68, 0.93], [2.01, 10.17, 3.85], [1.37, 10.22, 8.01], [5.52, 9.63, 9.49], [5.71, 9.85, 6.96], [6.79, 8.32, 0.85], [6.89, 1.37, 7.91], [0.42, 6.04, 7.01], [5.79, 4.22, 3.84], [6.15, 1.57, 0.0], [3.15, 4.29, 10.1], [4.96, 1.9, 5.97], [5.6, 4.06, 10.27], [0.05, 6.11, 9.43], [4.46, 5.65, 8.23], [9.95, 3.39, 2.83], [0.61, 1.0, 2.21], [2.72, 5.55, 6.09], [1.99, 9.3, 1.47], [4.18, 6.16, 4.23], [2.33, 1.47, 5.97], [3.92, 0.89, 8.11], [3.53, 3.47, 4.58], [0.75, 9.5, 5.84], [8.13, 6.47, 7.46], [0.06, 8.86, 3.31], [3.4, 9.67, 5.96], [0.93, 3.68, 6.09], [6.1, 7.3, 8.38], [0.99, 3.78, 8.91], [2.47, 2.9, 1.95]], "P": [[0.98, 8.29, 9.42], [6.2, 1.83, 3.66], [4.87, 4.58, 6.06], [0.62, 2.76, 0.62], [7.56, 8.97, 8.19], [2.18, 5.5, 8.36], [1.64, 2.34, 3.96], [4.08, 2.33, 9.98], [8.85, 9.59, 4.94], [8.65, 7.06, 1.65]]}}, "density": {"method": "The volume that VASP's r²SCAN gave after the learned potential's quench.", "known_error": "Against 31 measured amorphous metals it was 3% high on average, and its root-mean-square error in a change was 9%.", "g_per_cm3": 7.29}}